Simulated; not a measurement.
{"formula": "Tl2GaNp3O12", "space_group": "P-1", "property": "Mössbauer parameters", "of": {"nucleus": "237Np"}, "method": {"name": "r²SCAN", "program": "dft", "known_error": "In our tests its isomer shifts missed 6 measured ones by 6 mm/s on average, of a range of 92."}, "notes": ["The parameters are for atoms at rest. They are calculated with harder PAW data than usual. Velocities are for the γ ray of 59.54 keV. They are calculated without the U, on the structure and in the magnetic order that r²SCAN+U gave. The coupling is eQVzz, for the ground level's tabulated quadrupole moment Q of +3886 mb (Stone, IAEA, INDC(NDS)-0833, 2021). A site's number counts its element's sites in the structure's order.", "The isomer shift is against NpAl₂, from the density at the nucleus by a straight line that is fitted to the measured shifts of 6 sites. So few sites, of which only one is in a metal, make the known error itself unsure. The one of Np(VI) was missed by 16 mm/s when it was left out of the fit. We haven't compared this nucleus's calculated couplings with measured ones.", "Spin–orbit coupling is left out, which can move the gradients at and beside Tl and Np. In our tests it moved some heavy elements' by next to nothing, and Bi's in Bi₂Se₃ by over half.", "The gradients are those of the magnetic state, whose order, uneven filling of the orbitals or slight distortion can give a site a gradient or an asymmetry that the structure's symmetry forbids.", "The remaining notes are on the crystal's structure and ground state.", "The ground state's moments on neptunium are the spins alone, without the orbital moments that spin–orbit coupling brings. The real moments on neptunium, and their order, may be quite different, or they may vanish.", "With spin–orbit coupling a gap in r²SCAN+U is usually too narrow, so it needn't be nearer the real one than the gap without.", "r²SCAN+U can choose the wrong magnetic order, or give one to a crystal that really has none.", "With a U, an order of the f orbitals can distort a crystal far more than it really does."], "caution": "The crystal's structure or ground state is in some doubt; see the notes after the results.", "structure": {"cell": {"a": 7.393, "b": 7.396, "c": 7.408, "alpha": 64.59, "beta": 64.54, "gamma": 64.26}, "sites": [["Tl", "2i", 0.4907, 0.683, 0.6943], ["Ga", "1a", 0, 0, 0], ["Np", "1b", 0, 0, 0.5], ["Np", "1c", 0, 0.5, 0], ["Np", "1d", 0.5, 0, 0], ["O", "2i", 0.0575, 0.7007, 0.0502], ["O", "2i", 0.0623, 0.0526, 0.6932], ["O", "2i", 0.0731, 0.705, 0.656], ["O", "2i", 0.299, 0.9366, 0.9453], ["O", "2i", 0.3091, 0.3383, 0.9383], ["O", "2i", 0.3342, 0.9491, 0.3055]], "relaxed_in": "r²SCAN+U (U = 1 eV on Np)", "starting_structure": "a calculated one from the Alexandria database"}, "values": {"sites": {"Np1": {"isomer_shift_mm_per_s": -80, "quadrupole_coupling_mm_per_s": null}, "Np2": {"isomer_shift_mm_per_s": -57, "quadrupole_coupling_mm_per_s": null}, "Np3": {"isomer_shift_mm_per_s": -60, "quadrupole_coupling_mm_per_s": null}}, "mean_isomer_shift_mm_per_s": -66}, "ground_state": {"method": "r²SCAN+U", "program": "dft", "energy_above_hull_meV_per_atom": 95, "magnetic_order": "ferrimagnetic"}, "notes_on_the_results": {"notes": ["At Np1 the calculation gives a quadrupole coupling eQVzz of −98.50 mm/s, from Vzz = −50.3 at 88° to its shortest bond (to O) and η = 0.32, with Vzz in 10²¹ V/m².", "At Np2 the calculation gives a quadrupole coupling eQVzz of +50.52 mm/s, from Vzz = +25.8 at 33° to its shortest bond (to O) and η = 0.70, with Vzz in 10²¹ V/m².", "At Np3 the calculation gives a quadrupole coupling eQVzz of −17.94 mm/s, from Vzz = −9.17 at 77° to its shortest bond (to O) and η = 0.83, with Vzz in 10²¹ V/m².", "No quadrupole coupling is given as a value, since the f shell may be partly filled, and this calculation can't be relied on for which of its orbitals are filled.", "No hyperfine field is given, since at Np it usually comes mostly from the 5f electrons' orbital moment, which needs spin–orbit coupling.", "The remaining notes are on the crystal's structure and ground state.", "The crystal's relaxation began in space group R-3m with 18 atoms in the primitive cell, and didn't keep that symmetry.", "The electrons with a U may settle in several states, and this is the lowest that a search found in this cell."]}, "run_times": {"this_property": ["r²SCAN single point, 2 runs (18 atoms, spin-polarised): 53 s (3×3×3 k-mesh) and 2.1 min (5×5×5 k-mesh) on 16 vCPUs (Intel Xeon).", "r²SCAN single point with electric field gradients (18 atoms, 5×5×5 k-mesh, spin-polarised, 800 eV cutoff): 3.3 min on 16 vCPUs (Intel Xeon).", "Together these used 1.7 vCPU-hours."]}}